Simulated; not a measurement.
{"formula": "CoTi4S8", "space_group": "C2/m", "property": "relaxed structure and formation energy", "method": {"name": "r²SCAN", "program": "dft", "known_error": "On magnetic metals in our tests, it missed measured formation enthalpies by 0.08 eV per atom and volumes by 2% on average. Its competing phases and elements may have used any of our builds. Put on one zero, their energies agreed within 0.13 meV per atom in nine of ten, but about one magnetic run in fifty ended in another state."}, "notes": ["A learned potential took the relaxation's first steps, and DFT finished it. No distortion of lower symmetry was looked for, except any that an order of spins or orbitals brings, so the crystal may be unstable against one.", "The hull is built from a list of measured and predicted phases of these elements, in the same method. Most of those were relaxed by a learned potential and then loosely by DFT, which in a few left the potential's cell as it was.", "In our tests the cohesive energies of 22 transition metals missed by 0.4 eV per atom on average, and a compound carries its elements' errors in proportion.", "The states at the Fermi level are averaged over about 0.1 eV.", "A label such as Ti1 counts that element's sites, in the structure's order.", "Our list of phases has no other structure of this formula, so none was compared.", "Without a U, r²SCAN can turn an insulating sulfide or selenide with moments into a metal, as r²SCAN did GaV₄S₈ in our tests, though most such metals had no gap in HSE06 either.", "r²SCAN can give a metal moments that are too large, or that the real one lacks, and can choose the wrong order."], "caution": "Some of these results are doubtful; see the notes after them.", "structure": {"cell": {"a": 11.382, "b": 6.829, "c": 8.179, "beta": 133.77}, "sites": [["Co", "2a", 0, 0, 0], ["Ti", "4h", 0, 0.258, 0.5], ["Ti", "4i", 0.2565, 0, 0.005], ["S", "4i", 0.0359, 0, 0.3289], ["S", "4i", 0.4562, 0, 0.666], ["S", "8j", 0.2067, 0.2464, 0.1669]], "relaxed_in": "r²SCAN", "before_relaxation": {"source": "a calculated one from the Materials Project", "space_group": "C2/m", "cell": {"a": 11.381, "b": 6.834, "c": 8.177, "beta": 133.78}, "sites": [["Co", "2a", 0, 0, 0], ["Ti", "4h", 0, 0.2582, 0.5], ["Ti", "4i", 0.2569, 0, 0.0051], ["S", "4i", 0.0355, 0, 0.3286], ["S", "4i", 0.4557, 0, 0.6658], ["S", "8j", 0.2067, 0.2461, 0.167]]}}, "values": {"formation_energy_eV_per_atom": -1.432, "energy_above_hull_meV_per_atom": 0, "cohesive_energy_eV_per_atom": 5.05, "band_gap_eV": 0.0, "states_at_fermi_level_per_eV_per_atom": 0.3, "unenhanced_sommerfeld_coefficient_mJ_per_K2_per_mol_of_atoms": 0.71, "density_g_per_cm3": 3.67, "volume_Å3_per_atom": 17.66, "magnetic_order": "ferromagnetic", "kind_of_order_is_decided_in_this_method": false, "net_moment_μB_per_formula_unit": 1.46, "dimensions_of_bonding": 3, "is_polar": false, "nearest_neighbours_Å": {"Ti–S": 2.4, "Co–S": 2.41}, "neighbours": {"Co": "6 S (4 at 2.41 and 2 at 2.43 Å) and 2 Ti at 2.89 Å [CoS₆ octahedron]", "Ti1": "6 S (2 at 2.40 and 4 at 2.45 Å) [TiS₆ octahedron]", "Ti2": "6 S (1 at 2.40 and 5 at 2.44 Å) and 1 Co at 2.89 Å [TiS₆ octahedron]", "S1": "1 Co at 2.43 Å and 3 Ti (1 at 2.44 and 2 at 2.45 Å)", "S2": "3 Ti at 2.40 Å", "S3": "1 Co at 2.41 Å and 3 Ti (2 at 2.44 and 1 at 2.45 Å)"}, "shortest_distances_of_other_pairs_Å": {"Ti–Ti": 3.31}, "lowest_mixture_of_other_formulas": [{"formula": "CoTi3S6", "space_group": "R-3", "share_of_atoms": 0.769, "formation_energy_eV_per_atom": -1.406, "structure_is_from": "the Materials Project"}, {"formula": "TiS2", "space_group": "P-3m1", "share_of_atoms": 0.231, "formation_energy_eV_per_atom": -1.498, "structure_is_from": "the Materials Project"}], "energy_above_that_mixture_meV_per_atom": -5}, "notes_on_the_results": {"notes": ["Through its 6 S, Co shares faces with 2 Ti, and corners with 12 Ti. Through its 6 S, Ti1 shares edges with 6 Ti, and corners with 4 Co. Through its 6 S, Ti2 shares a face with 1 Co, edges with 6 Ti, and corners with 2 Co.", "The formation energy is relative to ferromagnetic fcc Co (lower in r²SCAN than its usual form), ω-Ti (lower in r²SCAN than its usual form) and orthorhombic S₈.", "The relaxed crystal is itself among the listed phases, one from the Materials Project, and the Materials Project or the COD lists a sample in its space group.", "The magnetic order is undecided, since the lowest states are too close to rank with confidence."]}, "run_times": {"relaxation_and_ground_state": ["r²SCAN single point, 2 runs (13 atoms): 16 s (45 k-points, spin-polarised) and 19 s (192 k-points, light settings) on 4 vCPUs.", "r²SCAN single point, 12 runs (spin-polarised): from 9 s (13 atoms, 192 k-points, light settings) to 2.0 min (52 atoms, 128 k-points) on 16 vCPUs (AMD EPYC), summing to 7.5 min.", "r²SCAN relaxation, 3 runs (spin-polarised): from 21 s (13 atoms, 192 k-points, 6 steps) to 72 s (52 atoms, 48 k-points, 4 steps) on 16 vCPUs (AMD EPYC), summing to 2.1 min.", "r²SCAN single point with band energies (13 atoms, 8×8×8 k-mesh, bands at 282 k-points, spin-polarised): 37 s on 16 vCPUs (AMD EPYC).", "Together these used 2.8 vCPU-hours."]}}